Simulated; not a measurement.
{"series": "The coherent twin boundary on (1 1 1) in zinc-blende GaAs, by biaxial strain", "what_changes": "the biaxial strain", "about": "These values are gathered from the members' own records, and the series may have further members that aren't given here. A pair of members is compared in the methods that have both. The methods disagree on it if two put it in opposite orders, each by more than any stated margin, and it's otherwise too close to tell if one is within that margin. Signs are counted likewise. A percentage is null where the mean size is within the margin. Agreement between methods doesn't show that they're right.", "quantities": [{"quantity": "the fault's energy, in mJ/m²", "methods_and_checks": [{"for": ["−2% of biaxial strain", "+2% of biaxial strain"], "about": "r²SCAN relaxed a member in the DFT code, with plane waves and PAW, and any other functional is a single point on that structure, scaled to its own volume but for HSE06 and TASK. The strain lies in the fault's plane, and the crystal is free along the normal. Against measured intrinsic, I2 and single Shockley faults in 20 semiconductors, the median error was 10% (6 mJ/m²) in r²SCAN, 11% in HSE06, 18% in PBEsol and 29% in LDA. r²SCAN missed by a factor of 1.7 to 4.6 in ZnO, where it was low, and in GaN, InN, BeO, ZnS and ZnSe, where it was high. Other stackings' energies weren't checked. The effect of strain or of carriers hasn't been checked against measurements."}, {"for": ["none"], "about": "r²SCAN relaxed a member in the DFT code, with plane waves and PAW, and any other functional is a single point on that structure, scaled to its own volume but for HSE06 and TASK. Against measured intrinsic, I2 and single Shockley faults in 20 semiconductors, the median error was 10% (6 mJ/m²) in r²SCAN, 11% in HSE06, 18% in PBEsol and 29% in LDA. r²SCAN missed by a factor of 1.7 to 4.6 in ZnO, where it was low, and in GaN, InN, BeO, ZnS and ZnSe, where it was high. Other stackings' energies weren't checked."}], "members": [{"member": "−2% of biaxial strain", "r2SCAN": 17.8, "HSE06": 15.0, "PBEsol": 15.4, "LDA": 15.6}, {"member": "none", "r2SCAN": 25.1, "HSE06": 21.4, "PBEsol": 22.6, "LDA": 23.7}, {"member": "+2% of biaxial strain", "r2SCAN": 32.6, "HSE06": 27.8, "PBEsol": 30.0, "LDA": 31.9}], "agreement": {"margin": 2.0, "all methods": {"on_each_member's_sign": {"agree": 3, "disagree": 0}, "on_each_pair's_order": {"agree": 3, "disagree": 0}}, "HSE06 against r2SCAN": {"on_each_member's_sign": {"agree": 3, "disagree": 0}, "on_each_pair's_order": {"agree": 3, "disagree": 0}, "mean_difference": -3.77, "mean_absolute_difference_as_percent_of_the_mean_size": 15.0, "mean_absolute_difference_in_changes_between_members_as_percent_of_their_mean_size": 13.5}, "PBEsol against r2SCAN": {"on_each_member's_sign": {"agree": 3, "disagree": 0}, "on_each_pair's_order": {"agree": 3, "disagree": 0}, "mean_difference": -2.5, "mean_absolute_difference_as_percent_of_the_mean_size": 9.9, "mean_absolute_difference_in_changes_between_members_as_percent_of_their_mean_size": 1.4}, "LDA against r2SCAN": {"on_each_member's_sign": {"agree": 3, "disagree": 0}, "on_each_pair's_order": {"agree": 3, "disagree": 0}, "mean_difference": -1.43, "mean_absolute_difference_as_percent_of_the_mean_size": 5.7, "mean_absolute_difference_in_changes_between_members_as_percent_of_their_mean_size": 10.1}}}, {"quantity": "the narrowing of the gap in the repeated cell, in eV", "methods_and_checks": [{"for": ["−2% of biaxial strain", "+2% of biaxial strain"], "about": "Repeating the fault confines an edge that it doesn't bind, which lessens a narrowing or makes it negative. A lone fault has no such part. r²SCAN relaxed a member in the DFT code, with plane waves and PAW, and any other functional is a single point on that structure, scaled to its own volume but for HSE06 and TASK. Against 12 measured falls of an exciton's energy at stacking faults, HSE06's narrowing had a median error of 23% (0.03 eV). It was within 15% for six of seven faults in 4H-SiC and 78% too large for the (4,1) fault, and 31 to 52% too small in GaN, ZnO and GaAs. Other boundaries' levels weren't checked. Cells half as long again moved five narrowings by 0.02 eV (14%) on average, and more than doubled 3C-SiC's, which is polar. The effect of strain or of carriers hasn't been checked against measurements."}, {"for": ["none"], "about": "Repeating the fault confines an edge that it doesn't bind, which lessens a narrowing or makes it negative. A lone fault has no such part. r²SCAN relaxed a member in the DFT code, with plane waves and PAW, and any other functional is a single point on that structure, scaled to its own volume but for HSE06 and TASK. Against 12 measured falls of an exciton's energy at stacking faults, HSE06's narrowing had a median error of 23% (0.03 eV). It was within 15% for six of seven faults in 4H-SiC and 78% too large for the (4,1) fault, and 31 to 52% too small in GaN, ZnO and GaAs. Other boundaries' levels weren't checked. Cells half as long again moved five narrowings by 0.02 eV (14%) on average, and more than doubled 3C-SiC's, which is polar."}], "members": [{"member": "−2% of biaxial strain", "HSE06": 0.006, "r2SCAN": 0.005, "TASK": 0.004}, {"member": "none", "HSE06": 0.001, "r2SCAN": 0.003, "TASK": 0.002}, {"member": "+2% of biaxial strain", "HSE06": -0.012, "r2SCAN": -0.01, "TASK": -0.012}], "agreement": {"margin": 0.01, "all methods": {"on_each_member's_sign": {"agree": 0, "disagree": 0, "too_close_to_tell": 3}, "on_each_pair's_order": {"agree": 2, "disagree": 0, "too_close_to_tell": 1}}, "r2SCAN against HSE06": {"on_each_member's_sign": {"agree": 0, "disagree": 0, "too_close_to_tell": 3}, "on_each_pair's_order": {"agree": 2, "disagree": 0, "too_close_to_tell": 1}, "mean_difference": 0.001, "mean_absolute_difference_as_percent_of_the_mean_size": null, "mean_absolute_difference_in_changes_between_members_as_percent_of_their_mean_size": 16.7}, "TASK against HSE06": {"on_each_member's_sign": {"agree": 1, "disagree": 0, "too_close_to_tell": 2}, "on_each_pair's_order": {"agree": 2, "disagree": 0, "too_close_to_tell": 1}, "mean_difference": -0.000333, "mean_absolute_difference_as_percent_of_the_mean_size": null, "mean_absolute_difference_in_changes_between_members_as_percent_of_their_mean_size": 16.7}}}]}